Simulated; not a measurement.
{"formula": "CaCuAgSn2", "space_group": "I-4m2", "property": "orbital make-up of the electronic states", "method": {"name": "r²SCAN, with Löwdin's projections of the states", "program": "our DFT code", "known_error": "In our tests on 61 crystals, our DFT code and VASP agreed within 0.05 eV on a centre and 1 point on a share nine times in ten, but another choice of orbitals often changes a share by 10 to 60% of itself, and typically moves a centre by 0.1 eV, or by 0.3 for an early metal's d and 0.7 for a metal's p."}, "notes": ["Our DFT code projects the states on free atoms' orbitals, made orthogonal by Löwdin's method, and our own script averages over energy, so counts and shares are approximate.", "A shell's centre is the mean energy of the middle 80% of its filled states, over all its element's atoms, and its marks are the means around their 10% and 90% points. Its count includes its share of the bonds, so a formally empty shell has one too.", "Energies are from the Fermi level, and states are counted down to −12 eV, or −17 for Sn 5s and Sn 5p. A shell may have gaps between its marks, so its centre is a mean and needn't be a level. Weight in a distant band can pull a mark far out, and the centre too.", "Densities of states are of both spins, and are converged to about 5%, except beside narrow peaks and in dips. Those at the Fermi level are averaged over about 0.1 eV, so beside a steep edge they take in its tail.", "The rest of the states lies in shells that aren't named, such as most elements' outer s, or in no orbital, as between the atoms. Most metals' empty p shells aren't projected on, so their neighbours' counts and shares take in part of that weight.", "The empty d shell of Ca is projected on for the shares, and not for the counts.", "The d shell of Ca is wide enough to take in part of the neighbours' states, so its weight at the Fermi level can be too high.", "These states are calculated without spin–orbit coupling, which would split Sn 5p.", "The remaining notes are on the crystal's structure and ground state.", "r²SCAN puts grey tin, the reference for Sn, about 0.1 eV per atom too far below white tin, the metal (against the real difference in Mehl et al., arXiv:2010.07168). So a metal's formation energy can be about 0.1 eV too high for each Sn atom, as our fit to measured intermetallics also finds, with a wide scatter. That changes its energy above the hull only where elemental Sn is a competing phase."], "values": {"filled_shells": {"Cu 3d": {"electrons_per_atom": 9.8, "centre_eV": -2.89, "lower_mark_eV": -3.4, "upper_mark_eV": -2.1}, "Ag 4d": {"electrons_per_atom": 9.8, "centre_eV": -5.34, "lower_mark_eV": -6.0, "upper_mark_eV": -4.1}, "Sn 5s": {"electrons_per_atom": 1.6, "centre_eV": -7.6, "lower_mark_eV": -9.4, "upper_mark_eV": -2.4}, "Sn 5p": {"electrons_per_atom": 3.4, "centre_eV": -2.62, "lower_mark_eV": -5.9, "upper_mark_eV": -0.5}}, "states_at_the_fermi_level_per_eV_per_atom": 0.34, "mean_states_per_eV_per_atom_in_ranges_from_the_fermi_level": {"−1.5 to 0 eV": 0.49, "−0.3 to 0 eV": 0.39, "0 to 0.3 eV": 0.3, "0 to 1.5 eV": 0.22}, "shares_at_the_fermi_level_percent": {"Sn 5p": 57, "Ca 3d": 16, "Cu 3d": 8, "Sn 5s": 5, "Ag 4d": 5, "the rest": 10}, "states_at_the_fermi_level_per_eV_per_atom_of_its_element": {"Ca 3d": 0.27, "Cu 3d": 0.13, "Ag 4d": 0.077, "Sn 5s": 0.044, "Sn 5p": 0.48}}, "structure": {"cell": {"a": 4.477, "c": 11.49}, "sites": [["Ca", "2a", 0, 0, 0], ["Cu", "2c", 0, 0.5, 0.25], ["Ag", "2d", 0, 0.5, 0.75], ["Sn", "4e", 0, 0, 0.3785]], "relaxed_in": "r²SCAN", "starting_structure": "a calculated one from the Alexandria database"}, "ground_state": {"method": "r²SCAN", "program": "our DFT code", "energy_above_hull_meV_per_atom": 71, "magnetic_order": "none"}, "notes_on_the_results": {"notes": ["Within 1.5 eV of the Fermi level the density of states, per eV and atom and averaged over about 0.1 eV, is highest (0.58) at −1.10 eV. Within 1.5 eV of the Fermi level it is lowest (0.17) at +1.30 eV."]}, "run_times": {"this_property": ["Our DFT code, r²SCAN single point with density of states, 2 runs (5 atoms, 9×9×9 k-mesh, 16×16×16 k-mesh for the density of states): 1.8 min each on 4 vCPUs (Intel Xeon).", "Of these, the runs added for the analysis of the shells (methods run: r²SCAN) used 7.3 vCPU-minutes.", "Of these, the runs added for the analysis of the Fermi level (methods run: r²SCAN) used 7.3 vCPU-minutes.", "A calculation may also rest on runs that weren't added for it."]}}